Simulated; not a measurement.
{"formula": "KCr3O8", "space_group": "C2/m", "property": "shifts of the vibrations at Γ with pressure", "method": {"name": "harmonic modes at Γ, from force constants by displacements in r²SCAN+U, in cells with 2% less and more volume, with the shape and atoms relaxed, in the same magnetic order", "program": "The DFT code, with our own scripts for the modes and their slopes", "known_error": "We haven't tested a magnet's slopes against measurement, but in 14 insulators without moments, half of 62 measured slopes, all under 10 cm⁻¹ per GPa, were met within 0.4."}, "notes": ["A Grüneisen parameter is −d ln ν/d ln V, and a slope is that times the frequency over the bulk modulus, both at zero pressure and 0 K.", "In our tests, two codes' Grüneisen parameters differed by up to 0.15 for lines above 170 cm⁻¹, and mostly by up to 0.4 for those from 90 to 150, and none under 90 was compared. For a line near 90 cm⁻¹ that pressure softens fast, they were −5.9 and −4.4.", "Polar modes are taken at their transverse frequencies.", "The magnetic order lowers the symmetry, and so splits some lines. Their means are given.", "The cell's angles change too, so the axes' changes needn't add up to the volume's.", "Wavevectors q are in the reciprocal axes of the conventional cell.", "The remaining notes are on the crystal's structure and ground state.", "In our tests on oxides, the gap in r²SCAN with a U missed measured ones by 0.5 eV on average, and was about as often too wide as too narrow.", "r²SCAN+U can choose the wrong magnetic order, or give one to a crystal that really has none."], "caution": "Some of these results are doubtful; see the notes after them.", "structure": {"cell": {"a": 8.557, "b": 5.449, "c": 7.655, "beta": 95.12}, "sites": [["K", "2a", 0, 0, 0], ["Cr", "2c", 0, 0, 0.5], ["Cr", "4i", 0.374, 0, 0.7043], ["O", "4i", 0.2258, 0, 0.5537], ["O", "4i", 0.3167, 0, 0.897], ["O", "8j", 0.0179, 0.2489, 0.3183]], "relaxed_in": "r²SCAN+U (U = 1 eV on Cr)", "starting_structure": "a measured one from the Crystallography Open Database"}, "values": {"highest_mode_slope_cm-1_per_GPa": 2.5, "highest_mode_gruneisen_parameter": 0.07, "least_gruneisen_parameter_of_modes_from_50_cm-1": 0.0, "modes": [{"frequency_cm-1": 74, "symmetry": "Bu", "allowed_in": "infrared", "gruneisen_parameter": 0.9, "slope_cm-1_per_GPa": 2.4, "kinetic_energy_and_motion": "K 86%"}, {"frequency_cm-1": 84, "symmetry": "Au", "allowed_in": "infrared", "gruneisen_parameter": 3.6, "slope_cm-1_per_GPa": 11.1, "kinetic_energy_and_motion": "K 80%"}, {"frequency_cm-1": 93, "symmetry": "Bg", "allowed_in": "Raman", "gruneisen_parameter": 2.9, "slope_cm-1_per_GPa": 9.6, "kinetic_energy_and_motion": "O 100%"}, {"frequency_cm-1": 120, "symmetry": "Ag", "allowed_in": "Raman", "gruneisen_parameter": 1.4, "slope_cm-1_per_GPa": 6.3, "kinetic_energy_and_motion": "O 67%, Cr 33%"}, {"frequency_cm-1": 138, "symmetry": "Bg", "allowed_in": "Raman", "gruneisen_parameter": 2.1, "slope_cm-1_per_GPa": 10.6, "kinetic_energy_and_motion": "O 62%, Cr 38%"}, {"frequency_cm-1": 141, "symmetry": "Bu", "allowed_in": "infrared", "gruneisen_parameter": 1.9, "slope_cm-1_per_GPa": 9.5, "kinetic_energy_and_motion": "O 51%, K 39%"}, {"frequency_cm-1": 158, "symmetry": "Au", "allowed_in": "infrared", "gruneisen_parameter": 0.7, "slope_cm-1_per_GPa": 4.2, "kinetic_energy_and_motion": "O 89%"}, {"frequency_cm-1": 159, "symmetry": "Ag", "allowed_in": "Raman", "gruneisen_parameter": 0.5, "slope_cm-1_per_GPa": 3.0, "kinetic_energy_and_motion": "O 59%, Cr 41%"}, {"frequency_cm-1": 176, "symmetry": "Bu", "allowed_in": "infrared", "gruneisen_parameter": 2.91, "slope_cm-1_per_GPa": 18.7, "kinetic_energy_and_motion": "K 50%, O 40%"}, {"frequency_cm-1": 220, "symmetry": "Bg", "allowed_in": "Raman", "gruneisen_parameter": 1.11, "slope_cm-1_per_GPa": 8.9, "kinetic_energy_and_motion": "O 97%"}, {"frequency_cm-1": 225, "symmetry": "Au", "allowed_in": "infrared", "gruneisen_parameter": 0.68, "slope_cm-1_per_GPa": 5.6, "kinetic_energy_and_motion": "O 95%"}, {"frequency_cm-1": 282, "symmetry": "Ag", "allowed_in": "Raman", "gruneisen_parameter": 1.1, "slope_cm-1_per_GPa": 11.4, "kinetic_energy_and_motion": "O 72%, Cr 28%"}, {"frequency_cm-1": 283, "symmetry": "Bu", "allowed_in": "infrared", "gruneisen_parameter": 0.03, "slope_cm-1_per_GPa": 0.3, "kinetic_energy_and_motion": "Cr 79%, O 21%"}, {"frequency_cm-1": 295, "symmetry": "Au", "allowed_in": "infrared", "gruneisen_parameter": 0.57, "slope_cm-1_per_GPa": 6.1, "kinetic_energy_and_motion": "Cr 59%, O 41%"}, {"frequency_cm-1": 352, "symmetry": "Bu", "allowed_in": "infrared", "gruneisen_parameter": 0.22, "slope_cm-1_per_GPa": 2.8, "kinetic_energy_and_motion": "O 88%"}, {"frequency_cm-1": 377, "symmetry": "Bu", "allowed_in": "infrared", "gruneisen_parameter": 0.02, "slope_cm-1_per_GPa": 0.3, "kinetic_energy_and_motion": "Cr 56%, O 44%"}, {"frequency_cm-1": 378, "symmetry": "Ag", "allowed_in": "Raman", "gruneisen_parameter": 0.29, "slope_cm-1_per_GPa": 4.0, "kinetic_energy_and_motion": "O 98%"}, {"frequency_cm-1": 388, "symmetry": "Au", "allowed_in": "infrared", "gruneisen_parameter": 0.17, "slope_cm-1_per_GPa": 2.4, "kinetic_energy_and_motion": "O 82%, Cr 18%"}, {"frequency_cm-1": 396, "symmetry": "Ag", "allowed_in": "Raman", "gruneisen_parameter": 0.24, "slope_cm-1_per_GPa": 3.5, "kinetic_energy_and_motion": "O 79%, Cr 21%"}, {"frequency_cm-1": 403, "symmetry": "Bg", "allowed_in": "Raman", "gruneisen_parameter": 0.29, "slope_cm-1_per_GPa": 4.2, "kinetic_energy_and_motion": "O 94%"}, {"frequency_cm-1": 412, "symmetry": "Bu", "allowed_in": "infrared", "gruneisen_parameter": 0.76, "slope_cm-1_per_GPa": 11.4, "kinetic_energy_and_motion": "O 67%, Cr 33%"}, {"frequency_cm-1": 437, "symmetry": "Bg", "allowed_in": "Raman", "gruneisen_parameter": 0.19, "slope_cm-1_per_GPa": 3.0, "kinetic_energy_and_motion": "O 78%, Cr 22%"}, {"frequency_cm-1": 456, "symmetry": "Au", "allowed_in": "infrared", "gruneisen_parameter": 0.33, "slope_cm-1_per_GPa": 5.5, "kinetic_energy_and_motion": "O 74%, Cr 26%"}, {"frequency_cm-1": 461, "symmetry": "Ag", "allowed_in": "Raman", "gruneisen_parameter": 0.42, "slope_cm-1_per_GPa": 7.0, "kinetic_energy_and_motion": "O 85%"}, {"frequency_cm-1": 483, "symmetry": "Bu", "allowed_in": "infrared", "gruneisen_parameter": 0.37, "slope_cm-1_per_GPa": 6.5, "kinetic_energy_and_motion": "O 69%, Cr 31%"}, {"frequency_cm-1": 824, "symmetry": "Au", "allowed_in": "infrared", "gruneisen_parameter": 0.13, "slope_cm-1_per_GPa": 4.0, "kinetic_energy_and_motion": "O 64%, Cr 36%; stretches Cr–O"}, {"frequency_cm-1": 846, "symmetry": "Bu", "allowed_in": "infrared", "gruneisen_parameter": 0.08, "slope_cm-1_per_GPa": 2.4, "kinetic_energy_and_motion": "O 77%, Cr 23%; stretches Cr–O"}, {"frequency_cm-1": 846, "symmetry": "Bg", "allowed_in": "Raman", "gruneisen_parameter": 0.15, "slope_cm-1_per_GPa": 4.6, "kinetic_energy_and_motion": "O 69%, Cr 31%; stretches Cr–O"}, {"frequency_cm-1": 876, "symmetry": "Ag", "allowed_in": "Raman", "gruneisen_parameter": 0.09, "slope_cm-1_per_GPa": 2.9, "kinetic_energy_and_motion": "O 81%, Cr 19%; stretches Cr–O"}, {"frequency_cm-1": 924, "symmetry": "Bu", "allowed_in": "infrared", "gruneisen_parameter": 0.0, "slope_cm-1_per_GPa": 0.0, "kinetic_energy_and_motion": "O 83%, Cr 17%; stretches Cr–O"}, {"frequency_cm-1": 945, "symmetry": "Ag", "allowed_in": "Raman", "gruneisen_parameter": 0.02, "slope_cm-1_per_GPa": 0.8, "kinetic_energy_and_motion": "O 89%; stretches Cr–O"}, {"frequency_cm-1": 986, "symmetry": "Bu", "allowed_in": "infrared", "gruneisen_parameter": 0.08, "slope_cm-1_per_GPa": 2.9, "kinetic_energy_and_motion": "O 75%, Cr 25%; stretches Cr–O"}, {"frequency_cm-1": 1034, "symmetry": "Ag", "allowed_in": "Raman", "gruneisen_parameter": 0.07, "slope_cm-1_per_GPa": 2.5, "kinetic_energy_and_motion": "O 69%, Cr 31%; stretches Cr–O"}], "bulk_modulus_GPa": 27, "percent_change_of_axes_for_1_percent_of_volume": {"a": 0.48, "b": 0.02, "c": 0.47}}, "ground_state": {"method": "r²SCAN+U", "program": "dft", "energy_above_hull_meV_per_atom": 0, "magnetic_order": "antiferromagnetic"}, "notes_on_the_results": {"notes": ["Its harmonic spectrum, by frozen waves, leaves it unsettled whether any mode is imaginary. The lowest came out at 12i cm⁻¹ at q = (1, 0, 1/2)."]}, "run_times": {"this_property": ["r²SCAN+U relaxation in a fixed cell, 11 runs (24 atoms, 112 k-points, spin-polarised): from 31 s (3 steps) to 89 s (5 steps) on 16 vCPUs, summing to 11 min.", "r²SCAN+U finite-difference Γ-point phonons with their ground state, 3 runs (24 atoms, 48 k-points, spin-polarised): 11 to 34 min each on 16 vCPUs (Intel Xeon), summing to 57 min.", "Together these used 18 vCPU-hours."]}}